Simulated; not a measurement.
{"title": "HF breaking the Si–O back bond of (*O)₂SiF(OH), on amorphous SiO₂ with 4.1 OH per nm², at site 2", "sort": "cleavage of a back bond", "process": "chemical etching, by neutral molecules or atoms in a vacuum, with no ions, light or solvent", "equation": "(*O)₂SiF(OH) + HF(g) → (*O)SiF₂(OH) + *OH", "notation": "A star marks an atom that is bound to the rest of the solid, a dot a dangling bond, and (g) one molecule or atom in the gas.", "surface": "amorphous SiO₂ with 4.1 OH per nm². On the reacting Si atom, F took the place of OH. The values are those of this slab's site 2 alone, and a glass's other sites can differ widely, even with the same formula.", "molecules": ["HF, hydrogen fluoride"], "series": [{"series": "A molecule breaks one of a surface atom's bonds (the proton's relay: none; the surface: amorphous SiO₂ with 4.1 OH per nm²; the site: 2; the bond: to *O (a back bond); the atom's end groups: F(OH); the atom's bonds to the solid: 2)", "what_changes": "the etchant", "here": "HF"}, {"series": "A molecule breaks one of a surface atom's bonds (the etchant: HF; the surface: amorphous SiO₂ with 4.1 OH per nm²; the site: 2; the bond: to *O (a back bond); the atom's end groups: F(OH); the atom's bonds to the solid: 2)", "what_changes": "the proton's relay", "here": "none"}, {"series": "A molecule breaks one of a surface atom's bonds (the etchant: HF; the proton's relay: none; the surface: amorphous SiO₂ with 4.1 OH per nm²; the site: 2; the bond: to *O (a back bond); the atom's bonds to the solid: 2)", "what_changes": "the atom's end groups", "here": "F(OH)"}, {"series": "A molecule breaks one of a surface atom's bonds (the etchant: HF; the proton's relay: none; the atom's end groups: F(OH); the atom's bonds to the solid: 2; the kind of bond: one to the solid)", "what_changes": "the surface and its site", "here": "amorphous SiO₂ with 4.1 OH per nm²; site 2; (*O)₂SiF(OH); bond to *O (a back bond)"}], "method": {"slab": "The slab was cut from a glass that the learned potential PET-MAD-S 1.6 quenched from the melt, and that r²SCAN+rVV10 relaxed to zero stress. Its lower part is held, and the cut bonds there are capped with H or OH. That potential chose which silanols to condense, and annealed the top, and r²SCAN+rVV10 then chose among several forms. For this record DFT relaxed all but the 34 held atoms of the slab's 100 (Si₂₉H₁₁O₅₉F), in a periodic cell of 12.05 by 12.04 Å at 91° (1.45 nm²) that is 25 Å high.", "dft": "Plane-wave PAW DFT, with a cutoff of 570 eV (around which the plane waves fade out), the Γ point alone, Gaussian smearing of 0.01 eV and a dipole correction. Each gas is one molecule in a box, at the same cutoff. Structures were converged on r²SCAN+rVV10's own forces, to 0.03 eV/Å unless a doubt says otherwise, by our optimiser, in which a learned potential only chooses the next point. Each energy is then a single point with a search for lower electronic states, magnetic ones included. The values in HSE06-D3(BJ), rev-vdW-DF2, RPBE and ωB97M-V are such single points on r²SCAN+rVV10's structures, and not those methods' own minima or saddles. RPBE has no dispersion term, so can put a state that dispersion binds, as it does a large adsorbed molecule, far too high.", "search": "Paths were searched with the potential PET-MAD (PET-MAD-S 1.6, learned from r²SCAN without spin), with D3(BJ) added. From 2 choices of reacting atoms it relaxed 177 poses with the bonds half made, tried to climb from 26 of them to saddles, and drove the bonds from 16 other starts, and found 37 paths, repeats included. 5 of the lowest paths were then tried in DFT. The record gives one that runs downhill from the gas if there is one, and otherwise the lowest, preferring those without side reactions. Each saddle has a negative curvature in DFT, and was followed down on both sides. A lower path, or another reaction altogether, may exist. Any barrier between the gas and the path's start wasn't searched for in DFT. Beside those counts, a second search from 35 new starts, with another learned potential, offered DFT two further paths. The lowest product was also sought by a second search, from new starts.", "clusters": "A value “on a cluster” is the slab's in ωB97M-V, plus the named method's less ωB97M-V's on H6F2O3Si2, which is cut from each structure around the reacting atoms, with H on its 4 cut bonds. A gas is its own cluster. Those runs are the DFT code's, all-electron and scalar-relativistic, with the functionals in x2c-TZVPPall with added diffuse functions, and with no counterpoise correction. CCSD(T) is on restricted Hartree–Fock orbitals, with a frozen core and frozen natural orbitals, in x2c-TZVPPall, and MP2 adds the step to x2c-QZVPPall with diffuse functions, without extrapolating. Whatever the cluster leaves out, such as most of a molecule's binding by dispersion, stays the hybrid's. As a test of the cut, the change from r²SCAN+rVV10 to ωB97M-V in the barrier differs by 0.03 eV between cluster and slab, or 3% of that value. The lowest product has a cluster of its own, around its reacting atoms and any other changed bonds, which is cut from the surface before the step too. No test of that cut is given.", "zero_point_terms": "They are harmonic, from the vibrations of 9 atoms at and around the reacting bonds, with all the others held.", "warnings": "The optimiser's points go through the program's interface for dynamics, which can warn of a trajectory's energy whenever the search jumps to an unrelated structure. A real change of electronic state at a given structure shows against its single point, and is then listed as a doubt."}, "known_errors": ["Where 17 saddles from the same search were set against experiments, mostly for small molecules on silicon and metals, r²SCAN+rVV10's energy from the gas was off by 0.38 eV on average (70% of their mean size), and too low in 16. Against seven measured activation energies of eliminations from silanes, halodisilanes and germanes in the gas, r²SCAN+rVV10 with zero-point terms was off by 0.18 eV on average (8%), and missed our mark on the changes between like reactions (0.28 eV off, or about 100% of their mean size). On those molecules ωB97M-V (7%) and CCSD(T) (5%) met our marks. The highest step of one atom's removal didn't predict the measured activation energies of eight whole etches of Si and SiO₂, and missed our mark. Three of those, all by halogens or their atoms, had a stage for which no path to a stable product was found, and the other five were off by 0.8 eV on average (about 80%).", "In a random 44 steps with a whole barrier, a harder search from another seed moved that by a mean 0.04 eV (3%), and lowered no highest saddle by over 0.05 eV, but in two it found only a barrier 0.3 or 0.5 eV (5 or 48%) higher. Of eight with a partial or stray path, it lowered one by 1.05 eV (75% of those barriers' mean). Of 11 with no barrier, it gave a saddle in one. ", "Energies are electronic ones, extrapolated to no smearing, with no zero-point, thermal or entropy terms and no spin–orbit coupling. They hold for this slab and coverage, and the slab's size wasn't varied for this case."], "doubts": ["This is one patch of 1.5 nm² of one glass, whose sites differ from each other and from other patches'. It has strained small rings, and hollows about 5 Å deep.", "Some of these results are doubtful; see the notes after them."], "reacting_bonds": {"mechanism_searched": "The reacting Si atom gains F, and the O atom from which it parts gains H.", "site_and_mechanism": "directly", "bonds_to_form": ["Si72–F101", "O70–H102"], "bonds_to_break": ["F101–H102", "Si72–O70"]}, "outcome": "Two saddles were found on the path.", "values": [{"quantity": "barrier", "definition": "The energy of saddle 1 less that of the adsorbed complex. It's the path's largest rise from a minimum to a later saddle. The path itself starts 0.42 eV above the latter, and no barrier between those two was calculated.", "eV": {"r²SCAN+rVV10": 1.1, "CCSD(T) on a cluster": 1.27, "HSE06-D3(BJ)": 1.19, "rev-vdW-DF2": 1.09, "RPBE": 1.18, "ωB97M-V": 1.16}, "agreement": "The slab's 4 methods with dispersion span 0.10 eV, or 9% of r²SCAN+rVV10's value.", "zero_point_term_to_add_eV": {"r²SCAN+rVV10": -0.06}}, {"quantity": "saddle's energy from the gas", "definition": "The energy of saddle 1 less that of the reactants apart. It's negative where the saddle lies below the gas's level.", "eV": {"r²SCAN+rVV10": 0.31, "CCSD(T) on a cluster": 0.58, "HSE06-D3(BJ)": 0.53, "rev-vdW-DF2": 0.41, "RPBE": 0.89, "ωB97M-V": 0.44}, "agreement": "The slab's 4 methods with dispersion agree on the sign, and span 0.22 eV, or 71% of r²SCAN+rVV10's value. RPBE, without dispersion, has the same sign as r²SCAN+rVV10.", "zero_point_term_to_add_eV": {"r²SCAN+rVV10": 0.02}}, {"quantity": "reverse barrier", "definition": "The energy of saddle 1 less that of the path's end. It's the largest such rise on the way back from the path's end.", "eV": {"r²SCAN+rVV10": 0.73, "CCSD(T) on a cluster": 0.92, "HSE06-D3(BJ)": 0.81, "rev-vdW-DF2": 0.69, "RPBE": 0.87, "ωB97M-V": 0.82}, "agreement": "The slab's 4 methods with dispersion span 0.13 eV, or 18% of r²SCAN+rVV10's value.", "zero_point_term_to_add_eV": {"r²SCAN+rVV10": -0.06}}, {"quantity": "adsorption energy", "definition": "The energy of the adsorbed complex less that of the reactants apart. It's negative where the gas binds, before it reacts. Only places near the reacting sites were searched.", "eV": {"r²SCAN+rVV10": -0.79, "CCSD(T) on a cluster": -0.69, "HSE06-D3(BJ)": -0.66, "rev-vdW-DF2": -0.68, "RPBE": -0.29, "ωB97M-V": -0.72}, "agreement": "The slab's 4 methods with dispersion agree on the sign, and span 0.13 eV, or 16% of r²SCAN+rVV10's value. RPBE, without dispersion, has the same sign as r²SCAN+rVV10.", "zero_point_term_to_add_eV": {"r²SCAN+rVV10": 0.08}}, {"quantity": "reaction energy", "definition": "The energy of the path's end less that of the reactants apart. It's negative where the step releases energy. The product is the minimum in which this path ends, and may not be the lowest.", "eV": {"r²SCAN+rVV10": -0.42, "CCSD(T) on a cluster": -0.34, "HSE06-D3(BJ)": -0.28, "rev-vdW-DF2": -0.28, "RPBE": 0.02, "ωB97M-V": -0.38}, "agreement": "The slab's 4 methods with dispersion agree on the sign, and span 0.14 eV, or 33% of r²SCAN+rVV10's value.", "zero_point_term_to_add_eV": {"r²SCAN+rVV10": 0.08}}, {"quantity": "reaction energy to the lowest product found", "definition": "The same equation's energy, to the lowest product of a separate search over sites and conformers, which a learned potential proposed and DFT relaxed. No path to that product was calculated. This case's series take this value. Its route or site: directly. In it O60 is bonded to H102 and Si46; Si72 is bonded to F100, F101, O94 and O70; F101 is bonded to Si72; H102 is bonded to O60.", "eV": {"r²SCAN+rVV10": -0.73, "CCSD(T) on a cluster": -0.65, "HSE06-D3(BJ)": -0.62, "rev-vdW-DF2": -0.68, "RPBE": -0.55, "ωB97M-V": -0.69}, "agreement": "The slab's 4 methods with dispersion agree on the sign, and span 0.11 eV, or 15% of r²SCAN+rVV10's value. RPBE, without dispersion, has the same sign as r²SCAN+rVV10."}], "rate_constants": {"about": "log₁₀ of rates in s⁻¹ over one saddle at one site, by harmonic transition-state theory. Each takes its method's energies, and r²SCAN+rVV10's quantum vibrations of the atoms that the zero-point terms cover, with those under 50 cm⁻¹ raised to that. The spread is that of the methods with dispersion. It isn't the whole error, since tunnelling, other paths, anharmonic motion and the other atoms' entropy are left out. None is given where a barrier is too low for the theory, or from a molecule that the method binds by under 3kT. They haven't been checked against measurements, and aren't rates of growth or etching.", "tables": [{"of": "From the gas over saddle 1. It's for a free site and an ideal gas at 1 Torr, and holds while adsorbed molecules mostly desorb again. None is given where they would mostly fill the site.", "rates": [{"celsius": 250, "log10_per_second": {"r²SCAN+rVV10": -0.7, "CCSD(T) on a cluster": -3.2, "HSE06-D3(BJ)": -2.7, "rev-vdW-DF2": -1.6, "RPBE": -6.2, "ωB97M-V": -1.9}, "spread_in_decades": 2.5}, {"celsius": 600, "log10_per_second": {"r²SCAN+rVV10": 0.6, "CCSD(T) on a cluster": -0.9, "HSE06-D3(BJ)": -0.6, "rev-vdW-DF2": 0.1, "RPBE": -2.7, "ωB97M-V": -0.1}, "spread_in_decades": 1.5}]}, {"of": "From the adsorbed complex over saddle 1. The molecule can desorb instead, so this doesn't rank gases by how readily they react.", "rates": [{"celsius": 25, "log10_per_second": {"r²SCAN+rVV10": -5.6, "CCSD(T) on a cluster": -8.4, "HSE06-D3(BJ)": -7.2, "rev-vdW-DF2": -5.5, "RPBE": -6.9, "ωB97M-V": -6.6}, "spread_in_decades": 2.9}, {"celsius": 250, "log10_per_second": {"r²SCAN+rVV10": 2.0, "CCSD(T) on a cluster": 0.4, "HSE06-D3(BJ)": 1.1, "rev-vdW-DF2": 2.1, "RPBE": 1.3, "ωB97M-V": 1.5}, "spread_in_decades": 1.7}, {"celsius": 600, "log10_per_second": {"r²SCAN+rVV10": 6.1, "CCSD(T) on a cluster": 5.1, "HSE06-D3(BJ)": 5.5, "rev-vdW-DF2": 6.1, "RPBE": null, "ωB97M-V": 5.7}, "spread_in_decades": 1.0}]}, {"of": "Backwards from the path's end over saddle 1.", "rates": [{"celsius": 25, "log10_per_second": {"r²SCAN+rVV10": 0.6, "CCSD(T) on a cluster": -2.5, "HSE06-D3(BJ)": -0.6, "rev-vdW-DF2": 1.3, "RPBE": -1.6, "ωB97M-V": -0.8}, "spread_in_decades": 3.8}, {"celsius": 250, "log10_per_second": {"r²SCAN+rVV10": 5.5, "CCSD(T) on a cluster": 3.7, "HSE06-D3(BJ)": 4.8, "rev-vdW-DF2": 5.9, "RPBE": 4.2, "ωB97M-V": 4.6}, "spread_in_decades": 2.2}, {"celsius": 600, "log10_per_second": {"r²SCAN+rVV10": 8.0, "CCSD(T) on a cluster": 6.9, "HSE06-D3(BJ)": 7.6, "rev-vdW-DF2": 8.2, "RPBE": 7.2, "ωB97M-V": 7.5}, "spread_in_decades": 1.3}]}]}, "notes": ["The path was built on another form of the surface, to which the potential relaxed it. In DFT that lies 0.04 eV below the prepared one, whose place it takes as the reference."], "states": {"about": "All of these are r²SCAN+rVV10's, unless a key names another method. An atom's number is its place in the cell, and a bonded neighbour is any atom within about 1.3 times the sum of the covalent radii, which at a saddle can be a mere contact. Energies count from the surface before the step, with any arriving gas far away. An imaginary wavenumber is from DFT's curvature along a direction that the optimiser's model gave, so its size is a lower limit. Stiff vibrations are the harmonic ones above 1300 cm⁻¹, of the atoms around the reacting bonds alone. A slab's gap and edges are those of the whole thin slab at its k-points, surface states and underside included, so they aren't the material's own. Where a molecule has no bound empty level, its LUMO is a state of its box. The dipole is the whole cell's, and is positive where its positive end is on top.", "in_order": [{"state": "the surface before the step", "is": "a minimum", "lengths_Å": {"Si72–O70": 1.61}, "stiff_vibrations_per_cm": [3566], "bonded_neighbours_Å": {"O70": "Si79 1.61, Si72 1.61", "Si72": "F100 1.59, O94 1.59, O70 1.61, O60 1.63"}, "bader_charges_e": {"O70": -1.68, "Si72": 3.36}, "gap_eV": {"r²SCAN+rVV10": 6.39, "HSE06-D3(BJ)": 7.5}, "band_edges_from_the_vacuum_eV": {"r²SCAN+rVV10": {"highest_filled": -8.2, "lowest_empty": -1.81}, "HSE06-D3(BJ)": {"highest_filled": -9.12, "lowest_empty": -1.62}}, "dipole_e_Å": -0.41, "angles_deg": {"Si72–O70–Si79": 141}}, {"state": "the arriving gas", "is": "a molecule of HF", "lengths_Å": {"F101–H102": 0.92}, "stiff_vibrations_per_cm": [4095], "bonded_neighbours_Å": {"F101": "H102 0.92", "H102": "F101 0.92"}, "bader_charges_e": {"F101": -0.72, "H102": 0.72}, "homo_lumo_gap_eV": {"r²SCAN+rVV10": 9.73, "HSE06-D3(BJ)": 10.74}}, {"state": "the adsorbed complex", "is": "a minimum off the path, the lowest that was found with the gas whole, which may lie at another site", "energy_eV": -0.79, "lengths_Å": {"F101–H102": 0.96, "H102–O90": 1.59, "F101–H95": 1.77}, "stiff_vibrations_per_cm": [3235, 3630], "bonded_neighbours_Å": {"O90": "H91 0.97, Si69 1.65", "H95": "O94 0.97", "F101": "H102 0.96", "H102": "F101 0.96"}, "bader_charges_e": {"O90": -1.44, "H95": 0.67, "F101": -0.78, "H102": 0.74, "sum over the atoms from the gas": -0.04}, "gap_eV": {"r²SCAN+rVV10": 6.35, "HSE06-D3(BJ)": 7.48}, "dipole_e_Å": -0.59}, {"state": "the path's start", "is": "a minimum", "energy_eV": -0.37, "lengths_Å": {"Si72–F101": 3.12, "O70–H102": 1.68, "F101–H102": 0.95, "Si72–O70": 1.64}}, {"state": "saddle 1", "is": "a saddle", "energy_eV": 0.31, "lengths_Å": {"Si72–F101": 2.07, "O70–H102": 1.08, "F101–H102": 1.32, "Si72–O70": 1.73}, "angles_deg": {"H102–F101–Si72": 71, "O70–Si72–F101": 69, "F101–H102–O70": 130, "Si72–O70–H102": 91}, "imaginary_wavenumber_per_cm": 476, "stiff_vibrations_per_cm": [2248, 3854], "bonded_neighbours_Å": {"O70": "H102 1.08, Si79 1.68, Si72 1.73", "Si72": "O60 1.60, O94 1.62, O70 1.73, F100 1.61, F101 2.07", "F101": "Si72 2.07", "H102": "O70 1.08"}, "bader_charges_e": {"O70": -1.59, "Si72": 3.35, "F101": -0.81, "H102": 0.69, "sum over the atoms from the gas": -0.12}, "gap_eV": {"r²SCAN+rVV10": 6.2, "HSE06-D3(BJ)": 7.31}, "dipole_e_Å": -0.36}, {"state": "intermediate 1", "is": "a minimum", "energy_eV": -0.12, "lengths_Å": {"Si72–F101": 1.68, "O70–H102": 0.97, "F101–H102": 2.1, "Si72–O70": 1.84}}, {"state": "saddle 2", "is": "a saddle", "energy_eV": -0.05, "lengths_Å": {"Si72–F101": 1.64, "O70–H102": 0.97, "F101–H102": 2.19, "Si72–O70": 2.04}, "angles_deg": {"H102–F101–Si72": 83, "O70–Si72–F101": 77, "F101–H102–O70": 85, "Si72–O70–H102": 113}, "imaginary_wavenumber_per_cm": 69, "stiff_vibrations_per_cm": [3778, 3870], "bonded_neighbours_Å": {"O70": "H102 0.97, Si79 1.67, Si72 2.04", "Si72": "F100 1.61, F101 1.64, O60 1.62, O94 1.65, O70 2.04", "F101": "Si72 1.64", "H102": "O70 0.97"}, "bader_charges_e": {"O70": -1.47, "Si72": 3.37, "F101": -0.88, "H102": 0.64, "sum over the atoms from the gas": -0.23}, "gap_eV": {"r²SCAN+rVV10": 6.05, "HSE06-D3(BJ)": 7.17}, "dipole_e_Å": -0.41}, {"state": "the path's end", "is": "a minimum", "energy_eV": -0.42, "lengths_Å": {"Si72–F101": 1.58, "O70–H102": 0.96, "F101–H102": 3.07, "Si72–O70": 2.97}, "stiff_vibrations_per_cm": [3763, 3830], "bonded_neighbours_Å": {"O70": "H102 0.96, Si79 1.63", "Si72": "F101 1.58, F100 1.58, O94 1.61, O60 1.61", "F101": "Si72 1.58", "H102": "O70 0.96"}, "bader_charges_e": {"O70": -1.44, "Si72": 3.37, "F101": -0.86, "H102": 0.62, "sum over the atoms from the gas": -0.24}, "gap_eV": {"r²SCAN+rVV10": 6.4, "HSE06-D3(BJ)": 7.53}, "dipole_e_Å": -0.53}]}, "structures": {"about": "Positions in Å of the reacting groups and the atoms that hold them, with the vacuum along +z. The minima and saddles are r²SCAN+rVV10's. The slab is periodic in its plane, so two bonded atoms may be printed a cell apart.", "the path's start": "O60 8.01 5.93 13.00; O70 9.70 6.73 14.91; Si72 8.57 5.63 14.46; Si79 11.33 6.46 14.89; O94 7.41 5.54 15.58; F100 9.34 4.24 14.48; F101 7.99 8.24 16.08; H102 8.81 7.89 15.72", "saddle 1": "O60 8.00 5.93 13.02; O70 9.82 6.76 15.03; Si72 8.42 5.85 14.56; Si79 11.45 6.39 14.95; O94 7.31 5.57 15.71; F100 9.21 4.45 14.63; F101 7.96 7.86 14.78; H102 9.24 7.68 15.02", "saddle 2": "O60 7.93 6.00 13.09; O70 9.73 7.05 14.85; Si72 7.96 6.05 14.70; Si79 11.31 6.51 14.91; O94 6.66 5.30 15.39; F100 8.96 4.85 15.11; F101 7.48 7.55 15.15; H102 9.61 8.01 14.92", "the path's end": "O60 7.82 5.98 13.11; O70 9.69 7.53 14.64; Si72 7.18 5.94 14.59; Si79 11.11 6.74 14.80; O94 5.83 5.08 14.68; F100 8.24 5.32 15.59; F101 6.84 7.37 15.18; H102 9.70 8.45 14.90"}, "notes_on_the_results": {"doubts": ["The path's start lies 0.42 eV above the adsorbed complex. No path up to it was converged, so a higher saddle may lie there."]}, "run_times": ["r²SCAN+rVV10 relaxation, with the learned potential PET-MAD choosing the steps, 11 runs (100 to 102 atoms): 34 to 180 s each on 16 vCPUs (AMD EPYC, Intel Xeon).", "r²SCAN+rVV10 single point, with a search for lower electronic states, 16 runs (100 to 102 atoms): 46 to 109 s each on 16 vCPUs (AMD EPYC, Intel Xeon).", "search for the lowest product with the learned potential PET-MAD and D3(BJ) (102 atoms): 550 s on 16 vCPUs (Intel Xeon).", "search for the step's paths with the learned potential PET-MAD and D3(BJ) (102 atoms): 2,949 s on 16 vCPUs (AMD EPYC).", "starts for a second search with the learned potential PET-MAD and D3(BJ) (102 atoms): 559 s on 8 vCPUs (AMD EPYC).", "searches for saddles and their ends with a learned potential, and not DFT (102 atoms): 53 s on one shared H100.", "single points on a second search's paths with the learned potential PET-MAD and D3(BJ) (102 atoms): 140 s on 4 vCPUs (Intel Xeon).", "r²SCAN+rVV10 relaxation of a molecule in the DFT code, with the learned potential PET-MAD choosing the steps (2 atoms): 11 s on 8 vCPUs (AMD EPYC).", "r²SCAN+rVV10 single point of a molecule in the DFT code, with a search for lower electronic states (2 atoms): 17 s on 8 vCPUs (AMD EPYC).", "r²SCAN+rVV10 search for saddles and their ends in the DFT code, with the learned potential PET-MAD choosing the steps (102 atoms): 1,175 s on 16 vCPUs (Intel Xeon).", "first guesses at the step's saddles with the learned potential PET-MAD and D3(BJ) (102 atoms): 385 s on 16 vCPUs (Intel Xeon).", "relaxations with a learned potential, and not DFT (102 atoms): 44 s on one shared H100.", "checks of the proposed structures with the learned potential PET-MAD and D3(BJ) (102 atoms): 78 s on 8 vCPUs (Intel Xeon).", "rev-vdW-DF2 single point, with a search for lower electronic states, 2 runs (100 to 102 atoms): 37 to 72 s each on 16 vCPUs (AMD EPYC).", "RPBE single point, with a search for lower electronic states, 2 runs (100 to 102 atoms): 24 to 28 s each on 16 vCPUs (AMD EPYC).", "HSE06-D3(BJ) single point, with a search for lower electronic states (102 atoms): 253 s on 16 vCPUs (AMD EPYC).", "ωB97M-V single point, with a search for lower electronic states (102 atoms): 1,458 s on 16 vCPUs (AMD EPYC).", "rev-vdW-DF2 single point of a molecule in the DFT code, with a search for lower electronic states (2 atoms): 9 s on 8 vCPUs (AMD EPYC).", "RPBE single point of a molecule in the DFT code, with a search for lower electronic states (2 atoms): 6 s on 8 vCPUs (AMD EPYC).", "HSE06-D3(BJ) single point of a molecule in the DFT code, with a search for lower electronic states (2 atoms): 12 s on 8 vCPUs (AMD EPYC).", "ωB97M-V single point of a molecule in the DFT code, with a search for lower electronic states (2 atoms): 30 s on 8 vCPUs (AMD EPYC).", "HSE06-D3(BJ) single point, with a search for lower electronic states (100 atoms): 13 s on one H200.", "ωB97M-V single point, with a search for lower electronic states (100 atoms): 30 s on one H200.", "rev-vdW-DF2 single points on 4 structures in the DFT code, with a search for lower electronic states (102 atoms): 258 s on 16 vCPUs (Intel Xeon).", "RPBE single points on 4 structures in the DFT code, with a search for lower electronic states (102 atoms): 94 s on 16 vCPUs (AMD EPYC).", "HSE06-D3(BJ) single points on 4 structures in the DFT code, with a search for lower electronic states (102 atoms): 48 s on one H200.", "ωB97M-V single points on 4 structures in the DFT code, with a search for lower electronic states (102 atoms): 79 s on one H200.", "r²SCAN+rVV10 force constants by finite differences in the DFT code, 5 runs (100 to 102 atoms): 322 to 405 s each on 16 vCPUs (AMD EPYC).", "r²SCAN+rVV10 force constants by finite differences in the DFT code (2 atoms): 25 s on 8 vCPUs (AMD EPYC).", "single points of a molecule or a capped cluster in HSE06-D3(BJ), ωB97M-V, r²SCAN+rVV10, in a triple-zeta basis, in the DFT code, 8 runs (2 to 13 atoms): 3 to 15 s each on 8 vCPUs (AMD EPYC, AMD EPYC 9755, Intel Xeon).", "CCSD(T) of a molecule or a capped cluster in a triple-zeta basis, with MP2 in a quadruple-zeta one, in the DFT code, 7 runs (11 to 13 atoms): 26 to 73 s each on 16 vCPUs (AMD EPYC, AMD EPYC 9755, Intel Xeon).", "CCSD(T) of a molecule or a capped cluster in a triple-zeta basis, with MP2 in a quadruple-zeta one, in the DFT code (2 atoms): 4 s on 8 vCPUs (AMD EPYC)."]}